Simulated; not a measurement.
{"formula": "MgRh5Ga4", "space_group": "P4/mmm", "property": "plasma frequency and Fermi velocity", "method": {"name": "r²SCAN", "program": "The DFT code and BoltzTraP2 26.3.1", "known_error": "In our tests on 28 metals, its plasma frequencies missed the measured ones by 13% in the median and were mostly too high, most of all in the magnets Fe and FeSn, at 1.7 and 2.6 times the measured."}, "notes": ["BoltzTraP2 interpolated the bands from 387 irreducible k-points. The sums over the Fermi surface are at 300 K, without spin–orbit coupling. The plasma frequency is Drude's, unscreened. All electrons are taken to have one mean free path λ, which isn't calculated. Correlations that make electrons heavier are left out."], "structure": {"cell": {"a": 3.015, "c": 15.108}, "sites": [["Mg", "1a", 0, 0, 0], ["Rh", "1d", 0.5, 0.5, 0.5], ["Rh", "2h", 0.5, 0.5, 0.1095], ["Rh", "2h", 0.5, 0.5, 0.3039], ["Ga", "2g", 0, 0, 0.1996], ["Ga", "2g", 0, 0, 0.4002]], "relaxed_in": "r²SCAN", "starting_structure": "a calculated one from the Open Quantum Materials Database"}, "values": {"plasma_frequency_eV": 4.4, "rms_fermi_velocity_1e5_m_per_s": 7.41, "resistivity_times_mean_free_path_1e-16_ohm_m2": 22.6, "lowest_plasma_frequency_eV": 3.63, "highest_plasma_frequency_eV": 4.74, "resistivity_times_mean_free_path_along_best_axis_1e-16_ohm_m2": 19.9, "resistivity_times_mean_free_path_along_worst_axis_1e-16_ohm_m2": 30.8}, "ground_state": {"method": "r²SCAN", "program": "dft", "energy_above_hull_meV_per_atom": 34, "magnetic_order": "none"}, "notes_on_the_results": {"notes": ["The plasma frequency is 4.74 eV in the ab plane and 3.63 along c, with a root mean square of 4.40. On their own k-mesh, these sums have 0.19 states per eV and atom at the Fermi level.", "The resistivity times λ is 19.9 × 10⁻¹⁶ Ω m² in the ab plane and 30.8 along c, with a harmonic mean of 22.6."]}, "run_times": {"this_property": ["r²SCAN single point with band energies (10 atoms, 324 k-points, bands at 70 k-points): 16 s on 4 vCPUs (AMD EPYC).", "r²SCAN single point with band energies, 4 runs (10 atoms, 324 k-points): from 9 s (bands at 156 k-points) to 16 s (bands at 387 k-points) on 16 vCPUs (AMD EPYC), summing to 55 s.", "BoltzTraP2, band interpolation and Boltzmann transport, 3 runs (10 atoms): from 11 s (13 bands, 387 irreducible k-points) to 14 s (12 bands, 70 irreducible k-points) on 4 vCPUs (AMD EPYC), summing to 38 s.", "Together these used 18 vCPU-minutes."]}}